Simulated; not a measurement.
{"formula": "C10H10Cl2N6O", "space_group": "P-1", "property": "electric field gradients and quadrupole couplings", "method": {"name": "r²SCAN+rVV10", "program": "dft", "known_error": "In our tests on 74 crystals, 83 quadrupole couplings of various elements lay typically 10% from the measured ones, and within 25% four times in five, though small ones can be far off."}, "notes": ["The gradients are for atoms at rest. Vzz is the tensor's principal value of largest size. A coupling is the size of eQVzz/h, for the isotope's tabulated quadrupole moment Q (Stone, IAEA, INDC(NDS)-0833, 2021). A site's number counts its element's sites in the structure's order.", "Our tests had no ²H, and no ¹⁴N in a molecule. Where water or a CH₃, NH₃ or NH₄ group turns, a measured coupling is an average, and can be far smaller.", "The remaining notes are on the crystal's structure and ground state.", "In a crystal of molecules, the gap in r²SCAN+rVV10 was typically 35 to 45% narrower than by G₀W₀ in our tests."], "caution": "Some of these results are doubtful; see the notes after them.", "structure": {"cell": {"a": 7.295, "b": 7.397, "c": 12.006, "alpha": 95.37, "beta": 92.89, "gamma": 112.03}, "sites": [["C", "2i", 0.0818, 0.0453, 0.3699], ["C", "2i", 0.092, 0.1152, 0.6645], ["C", "2i", 0.1004, 0.2479, 0.4029], ["C", "2i", 0.0951, 0.3311, 0.9236], ["C", "2i", 0.152, 0.3658, 0.038], ["C", "2i", 0.1916, 0.4734, 0.8552], ["C", "2i", 0.3008, 0.5393, 0.0873], ["C", "2i", 0.3044, 0.1469, 0.6732], ["C", "2i", 0.3456, 0.6464, 0.9039], ["C", "2i", 0.3975, 0.6803, 0.0188], ["H", "2i", -0.0267, 0.1971, 0.8889], ["H", "2i", 0.1105, 0.552, 0.7021], ["H", "2i", 0.2115, 0.5767, 0.5272], ["H", "2i", 0.3042, 0.6449, 0.4122], ["H", "2i", 0.3364, 0.0599, 0.6042], ["H", "2i", 0.34, 0.5637, 0.177], ["H", "2i", 0.3458, 0.0998, 0.751], ["H", "2i", 0.3934, 0.3027, 0.6729], ["H", "2i", 0.4037, 0.3378, 0.4488], ["H", "2i", 0.5165, 0.8164, 0.0539], ["O", "2i", 0.0475, 0.707, 0.6032], ["N", "2i", 0.0255, 0.2599, 0.6925], ["N", "2i", 0.1436, 0.4463, 0.7383], ["N", "2i", 0.1764, 0.8059, 0.3225], ["N", "2i", 0.2393, 0.9897, 0.3627], ["N", "2i", 0.2837, 0.3769, 0.4381], ["N", "2i", 0.321, 0.5736, 0.4785], ["Cl", "2i", 0.0272, 0.1891, 0.1224], ["Cl", "2i", 0.475, 0.8153, 0.8176]], "relaxed_in": "r²SCAN+rVV10", "starting_structure": "a measured one from the Crystallography Open Database"}, "values": {"sites": {"C1": {"Vzz_1e21_V_per_m2": -0.93, "asymmetry": 0.28}, "C2": {"Vzz_1e21_V_per_m2": -2.79, "asymmetry": 0.3}, "C3": {"Vzz_1e21_V_per_m2": 3.14, "asymmetry": 0.31}, "C4": {"Vzz_1e21_V_per_m2": 1.77, "asymmetry": 0.29}, "C5": {"Vzz_1e21_V_per_m2": -3.4, "asymmetry": 0.76}, "C6": {"Vzz_1e21_V_per_m2": -2.42, "asymmetry": 0.21}, "C7": {"Vzz_1e21_V_per_m2": 2.08, "asymmetry": 0.2}, "C8": {"Vzz_1e21_V_per_m2": 1.5, "asymmetry": 0.33}, "C9": {"Vzz_1e21_V_per_m2": 3.01, "asymmetry": 0.87}, "C10": {"Vzz_1e21_V_per_m2": 2.53, "asymmetry": 0.21}, "H1": {"Vzz_1e21_V_per_m2": 2.86, "asymmetry": 0.09, "isotope": "2H", "quadrupole_coupling_size_MHz": 0.198, "highest_NQR_line_MHz": 0.153}, "H2": {"Vzz_1e21_V_per_m2": 2.93, "asymmetry": 0.24, "isotope": "2H", "quadrupole_coupling_size_MHz": 0.203, "highest_NQR_line_MHz": 0.164}, "H3": {"Vzz_1e21_V_per_m2": 3.31, "asymmetry": 0.17, "isotope": "2H", "quadrupole_coupling_size_MHz": 0.228, "highest_NQR_line_MHz": 0.181}, "H4": {"Vzz_1e21_V_per_m2": 3.25, "asymmetry": 0.17, "isotope": "2H", "quadrupole_coupling_size_MHz": 0.224, "highest_NQR_line_MHz": 0.178}, "H5": {"Vzz_1e21_V_per_m2": 2.76, "asymmetry": 0.04, "isotope": "2H", "quadrupole_coupling_size_MHz": 0.191, "highest_NQR_line_MHz": 0.145}, "H6": {"Vzz_1e21_V_per_m2": 2.93, "asymmetry": 0.08, "isotope": "2H", "quadrupole_coupling_size_MHz": 0.202, "highest_NQR_line_MHz": 0.156}, "H7": {"Vzz_1e21_V_per_m2": 2.78, "asymmetry": 0.04, "isotope": "2H", "quadrupole_coupling_size_MHz": 0.192, "highest_NQR_line_MHz": 0.146}, "H8": {"Vzz_1e21_V_per_m2": 2.78, "asymmetry": 0.04, "isotope": "2H", "quadrupole_coupling_size_MHz": 0.192, "highest_NQR_line_MHz": 0.146}, "H9": {"Vzz_1e21_V_per_m2": 2.88, "asymmetry": 0.2, "isotope": "2H", "quadrupole_coupling_size_MHz": 0.199, "highest_NQR_line_MHz": 0.16}, "H10": {"Vzz_1e21_V_per_m2": 2.87, "asymmetry": 0.08, "isotope": "2H", "quadrupole_coupling_size_MHz": 0.199, "highest_NQR_line_MHz": 0.153}, "O": {"Vzz_1e21_V_per_m2": -14.4, "asymmetry": 0.49, "isotope": "17O", "quadrupole_coupling_size_MHz": 8.94, "highest_NQR_line_MHz": 2.57}, "N1": {"Vzz_1e21_V_per_m2": -8.0, "asymmetry": 0.5, "isotope": "14N", "quadrupole_coupling_size_MHz": 3.95, "highest_NQR_line_MHz": 3.46}, "N2": {"Vzz_1e21_V_per_m2": -13.5, "asymmetry": 0.65, "isotope": "14N", "quadrupole_coupling_size_MHz": 6.66, "highest_NQR_line_MHz": 6.08}, "N3": {"Vzz_1e21_V_per_m2": 8.17, "asymmetry": 0.91, "isotope": "14N", "quadrupole_coupling_size_MHz": 4.04, "highest_NQR_line_MHz": 3.95}, "N4": {"Vzz_1e21_V_per_m2": -9.56, "asymmetry": 0.14, "isotope": "14N", "quadrupole_coupling_size_MHz": 4.73, "highest_NQR_line_MHz": 3.71}, "N5": {"Vzz_1e21_V_per_m2": -8.84, "asymmetry": 0.81, "isotope": "14N", "quadrupole_coupling_size_MHz": 4.37, "highest_NQR_line_MHz": 4.16}, "N6": {"Vzz_1e21_V_per_m2": -11.2, "asymmetry": 0.87, "isotope": "14N", "quadrupole_coupling_size_MHz": 5.55, "highest_NQR_line_MHz": 5.37}, "Cl1": {"Vzz_1e21_V_per_m2": 35.3, "asymmetry": 0.1, "Vzz_axis": "towards a neighbouring C", "isotope": "35Cl", "quadrupole_coupling_size_MHz": 69.6, "highest_NQR_line_MHz": 34.9}, "Cl2": {"Vzz_1e21_V_per_m2": 35.6, "asymmetry": 0.14, "Vzz_axis": "towards a neighbouring C", "isotope": "35Cl", "quadrupole_coupling_size_MHz": 70.3, "highest_NQR_line_MHz": 35.3}}}, "ground_state": {"method": "r²SCAN+rVV10", "program": "dft", "energy_above_hull_meV_per_atom": 357, "magnetic_order": "none"}, "notes_on_the_results": {"notes": ["By Löwdin's projections, Cl1's p orbital along the axis of Vzz holds 1.28 electrons, and the two across it 1.94 each on average; Cl2's p orbital along the axis of Vzz holds 1.26 electrons, and the two across it 1.93 each on average. These counts move charge from anions to cations, so they compare only between sites with like neighbours, and to about 0.03 electron. In our tests such counts followed large changes of a gradient, but not always those of about 10%.", "Where the asymmetry is near 1, Vzz's sign and axis say little."]}, "run_times": {"this_property": ["r²SCAN+rVV10 single point with electric field gradients (58 atoms, 75 k-points): 20 s on 16 vCPUs (AMD EPYC).", "r²SCAN+rVV10 single point (58 atoms, 75 k-points): 24 s on 16 vCPUs (AMD EPYC).", "Together these used 12 vCPU-minutes."]}}